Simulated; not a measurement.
{"formula": "AgNiSbS3", "space_group": "P2_12_12_1", "property": "point defect", "of": {"defect": "Sb on Ni's site"}, "method": {"name": "r²SCAN supercell at one k-point, searched from several starting structures in PBEsol, corrected for its size, and set against HSE06's band edges", "program": "VASP 6.6.1, with our DFT code for the band edges and the permittivity, and pydefect 0.10.1 for the correction"}, "notes": ["Charges from +3 to +1 were calculated, in a supercell of 96 atoms whose images lie 12.8 Å apart. There, at one mean-value k-point, away from Γ, VASP relaxed ten defect structures with PBEsol, and then, with r²SCAN, the best at each charge that the defect held. A relaxation stops, often at its first step in the second functional, once it is predicted to gain under 4 meV more in the first or 8 meV in the second, and that gain is counted. One that runs out of steps may have up to 50 meV left. The size correction (after Kumagai and Oba) uses a static permittivity of 15 to 21 by axis.", "Only the nearest neighbours are listed, so longer bonds may be left out.", "The remaining notes are on the crystal's structure and ground state.", "r²SCAN puts Cu's and Ag's filled d levels too high, so such a compound's gap is typically 0.6 to 1.1 eV too narrow, and can close."], "caution": "Some of these results are doubtful; see the notes after them.", "values": {"host_band_gap_eV": 1.72, "stable_charges": [1, 0], "further_charges_may_be_stable": true, "transition_levels": [{"charges": "+1/0", "above_valence_band_eV": null, "below_conduction_band_eV": null}], "formation_energy_with_fermi_level_at_valence_band_top_eV": {"+1": -0.32, "0": null}, "formation_energy_with_fermi_level_in_mid_gap_eV": 0.55, "growth_for_these_energies": {"favours_the_defect": "most", "chemical_potentials_from_elements_at_0_K_eV": {"Sb": -0.08, "Ni": -0.5}, "in_equilibrium_with": ["the phases into which the crystal would decompose, in its place", "solid NiS", "solid Ni₃S₄ from the Materials Project", "solid NiSbS from the Materials Project"]}, "opposite_growth": {"chemical_potentials_from_elements_at_0_K_eV": {"Sb": -0.11, "Ni": -0.5}, "in_equilibrium_with": ["the phases into which the crystal would decompose, in its place", "elemental Ag", "solid NiS", "solid AgSbS₂ from the Materials Project", "solid Ni₃S₄ from the Materials Project"], "adds_to_formation_energy_eV": 0.03}}, "structure": {"cell": {"a": 5.075, "b": 7.727, "c": 13.024}, "sites": [["Ag", "4a", 0.0277, 0.1283, 0.4399], ["Ni", "4a", 0.018, 0.6125, 0.7445], ["Sb", "4a", -0.0054, 0.1524, 0.1333], ["S", "4a", 0.1638, 0.1246, 0.911], ["S", "4a", 0.1952, 0.3563, 0.7097], ["S", "4a", 0.2126, 0.6047, 0.8942]], "relaxed_in": "r²SCAN", "starting_structure": "a calculated one from the Open Quantum Materials Database"}, "ground_state": {"method": "r²SCAN", "program": "our DFT code", "energy_above_hull_meV_per_atom": 33, "magnetic_order": "none"}, "notes_on_the_results": {"notes": ["Aligned by the mean electrostatic potential, HSE06's valence-band top lies 0.62 eV below r²SCAN's, and its conduction-band bottom 0.44 eV above r²SCAN's, whose gap is 0.67 eV with the supercell's settings. These values leave out spin–orbit coupling, which narrows the ground state's gap by 0.02 eV. Unless it is said below, a deep level stays put while those edges move, so its depth changes by that edge's shift.", "The level (+1/0) isn't settled: at a charge of 0, not every starting structure settled in the search for a distortion that traps its electron. It isn't known whether the defect can turn negative.", "At a charge of +1, it has 4 S at 2.52 to 2.67 Å, where Ni had 4 S at 2.19 to 2.25 Å, and lies 0.8 Å off the site.", "These energies put the crystal 33 meV per atom above its competing phases of other formulas, so it is taken as level with them, which narrows the chemical potentials' range or fixes them.", "These further numbers aren't settled. With a calculated band mass of 1 free-electron masses, a hydrogen-like model would bind the electron at a charge of 0 by roughly 0.044 eV.", "These numbers aren't settled, and are only for information. With the Fermi level at the valence-band top, the formation energy came out at 1.36 eV or less at a charge of 0. A bound isn't a run's energy, but that of the next charge with a weakly bound carrier added.", "With the Fermi level less than 0.32 eV above the valence-band top its energy is below zero, so it would form until it had pushed the Fermi level back. The supercell's shape and volume were held, and the strain around this Sb reaches its images, so the formation energies may be too high or too low."], "on_the_method": {"known_error": "This sort of defect wasn't checked systematically, but donors' levels deeper than 0.1 eV were 0.4 eV from measured ones on average, and anion vacancies' 0.6 eV; formation energies were 0.5 eV off for Schottky and Frenkel pairs, nearly all in halides, and a like calculation of neutral oxygen vacancies was 0.8 eV off."}}, "run_times": {"this_property": ["Our DFT code, r²SCAN single point (24 atoms, 24 k-points): 36 s on 4 vCPUs (Intel Xeon).", "Our DFT code, HSE06 single point with band energies (24 atoms, 30 k-points, bands at 7 k-points): 3.8 min on 32 vCPUs (AMD EPYC).", "Our DFT code, r²SCAN single point with band energies (24 atoms, 48 k-points, bands at 4 k-points): 69 s on 4 vCPUs (Intel Xeon).", "Our DFT code, r²SCAN DFPT Γ-point phonons, permittivity and Born charges with their ground state (24 atoms, 80 k-points, further k-points of its own for the field's response): 9.6 min on 16 vCPUs (Intel Xeon).", "pydefect, finite-size charge corrections, 11 runs: 2 s each on 4 vCPUs, summing to 22 s.", "Its runs, timed or not, include those on the perfect crystal, and any on an element, but not those behind its hull of competing phases."]}}